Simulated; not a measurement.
{"formula": "Na2LiGaI4", "space_group": "P2/m", "property": "orbital make-up of the electronic states", "method": {"name": "r²SCAN+rVV10, with Löwdin's projections of the states", "program": "our DFT code", "known_error": "In our tests on 61 crystals, our DFT code and VASP agreed within 0.05 eV on a centre and 1 point on a share nine times in ten, but another choice of orbitals often changes a share by 10 to 60% of itself, and typically moves a centre by 0.1 eV, or by 0.3 for an early metal's d and 0.7 for a metal's p."}, "notes": ["Our DFT code projects the states on free atoms' orbitals, made orthogonal by Löwdin's method, and our own script averages over energy, so counts and shares are approximate.", "A shell's centre is the mean energy of the middle 80% of its filled states, over all its element's atoms, and its marks are the means around their 10% and 90% points. Its count includes its share of the bonds, so a formally empty shell has one too.", "Energies are from the valence-band top, and states are counted down to −17 eV. A shell may have gaps between its marks, so its centre is a mean and needn't be a level. Weight in a distant band can pull a mark far out, and the centre too.", "The shares of the highest filled and the lowest empty state are means over any states that are degenerate with them. Those within 0.3 eV can differ, since a flatter band nearby can outweigh that state.", "The rest of the states lies in shells that aren't named, such as most elements' outer s, or in no orbital, as between the atoms. Most metals' empty p shells aren't projected on, so their neighbours' counts and shares take in part of that weight.", "These states are calculated without spin–orbit coupling, which would split I 5p.", "The remaining notes are on the crystal's structure and ground state.", "The gap of a halide in r²SCAN+rVV10 is typically 25 to 35% too narrow, by our tests."], "structure": {"cell": {"a": 7.754, "b": 4.479, "c": 7.825, "beta": 109.31}, "sites": [["Na", "1a", 0, 0, 0], ["Na", "1f", 0, 0.5, 0.5], ["Li", "1e", 0.5, 0.5, 0], ["Ga", "1g", 0.5, 0, 0.5], ["I", "2m", 0.2582, 0, 0.7639], ["I", "2n", 0.2508, 0.5, 0.2374]], "relaxed_in": "r²SCAN+rVV10", "starting_structure": "a calculated one from the Alexandria database"}, "values": {"filled_shells": {"Ga 4s": {"electrons_per_atom": 2.0, "centre_eV": -3.33, "lower_mark_eV": -5.1, "upper_mark_eV": -0.2}, "Ga 4p": {"electrons_per_atom": 1.1, "centre_eV": null, "lower_mark_eV": null, "upper_mark_eV": -1.9}, "I 5p": {"electrons_per_atom": 5.5, "centre_eV": -2.19, "lower_mark_eV": -3.4, "upper_mark_eV": -1.2}}, "shares_within_0.3_eV_of_the_valence_band_top_percent": {"I 5p": 61, "Ga 4s": 36, "the rest": 3}, "shares_within_0.3_eV_of_the_conduction_band_bottom_percent": {"Ga 4p": 65, "I 5p": 7, "the rest": 28}, "shares_of_the_highest_filled_state_percent": {"I 5p": 62, "Ga 4s": 36, "the rest": 2}, "shares_of_the_lowest_empty_state_percent": {"Ga 4p": 65, "I 5p": 3, "the rest": 32}}, "ground_state": {"method": "r²SCAN+rVV10", "program": "our DFT code", "energy_above_hull_meV_per_atom": 58, "magnetic_order": "none"}, "notes_on_the_results": {"notes": ["Part of Ga 4p lies far down, among the s bands, which pull its lower mark down to −12.3 eV, and can pull its centre too, which comes out at −4.11 eV, so neither is given as a value."]}, "run_times": {"this_property": ["Our DFT code, r²SCAN+rVV10 single point with density of states (8 atoms, 96 k-points, 832-point k-mesh for the density of states): 12 s on 16 vCPUs (AMD EPYC)."]}}